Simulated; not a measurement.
{"formula": "Cu2InAlTe4", "space_group": "I-4", "property": "effective masses", "method": {"name": "r²SCAN+rVV10 without spin–orbit coupling or phonons, as the bare bands' conductivity masses, averaged over each edge's carriers at 300 K", "program": "The DFT code and BoltzTraP2 26.3.1", "known_error": "In our tests against HSE06 with spin–orbit coupling, r²SCAN's mean masses were 8% off for the electrons of 12 semiconductors and 13% off for the holes of nine, which were mostly too light."}, "notes": ["A carrier's mass is the harmonic mean over directions.", "The distance to the next band is the least at one k-point, among the states within 0.1 eV of the edge.", "Spin–orbit coupling on its heavy atoms can change the masses markedly.", "Spin–orbit coupling splits a degenerate valence top, and can make the holes' density-of-states mass lighter.", "The remaining notes are on the crystal's structure and ground state.", "r²SCAN+rVV10 puts Cu's and Ag's filled d levels too high, so such a compound's gap is typically 0.6 to 1.1 eV too narrow, and can close.", "With spin–orbit coupling a gap in r²SCAN+rVV10 is usually too narrow, so it needn't be nearer the real one than the gap without."], "structure": {"cell": {"a": 6.106, "c": 12.182}, "sites": [["Cu", "2a", 0, 0, 0], ["Cu", "2c", 0, 0.5, 0.25], ["In", "2b", 0, 0, 0.5], ["Al", "2d", 0, 0.5, 0.75], ["Te", "8g", 0.2286, 0.2372, 0.1304]], "relaxed_in": "r²SCAN+rVV10", "starting_structure": "a calculated one, made by putting other elements into a structure from the Materials Project or the Crystallography Open Database and relaxing it with the learned potential PET-OMat"}, "values": {"electron_mass_mₑ": 0.19, "electron_masses_by_direction_mₑ": {"in the ab plane": 0.18, "along c": 0.24}, "electron_density_of_states_mass_mₑ": 0.25, "effective_density_of_conduction_states_at_300_K_per_cm3": 3.1e+18, "conduction_bottom_at": "Γ", "distance_to_the_next_conduction_band_eV": 0.67, "hole_mass_mₑ": 0.53, "hole_masses_by_direction_mₑ": {"in the ab plane": 0.54, "along c": 0.52}, "hole_density_of_states_mass_mₑ": 1.4, "effective_density_of_valence_states_at_300_K_per_cm3": 4.2e+19, "valence_top_at": "Γ", "distance_to_the_next_valence_band_eV": 0.0}, "ground_state": {"method": "r²SCAN+rVV10", "program": "dft", "energy_above_hull_meV_per_atom": 3, "magnetic_order": "none"}, "notes_on_the_results": {"notes": ["Two bands meet at the valence top."]}, "run_times": {"this_property": ["r²SCAN+rVV10 single point with band energies, 2 runs (8 atoms, 5×5×5 k-mesh): 29 s (bands at 39 k-points) and 49 s (bands at 1 k-point) on 4 vCPUs (Intel Xeon).", "r²SCAN+rVV10 single point with band energies, 5 runs (8 atoms, 5×5×5 k-mesh): from 17 s (bands at 262 k-points) to 62 s (bands at 320 k-points) on 16 vCPUs, summing to 3.3 min.", "BoltzTraP2, band interpolation and Boltzmann transport (8 atoms, 4 bands, 752 irreducible k-points): 18 s on 4 vCPUs (AMD EPYC).", "Together these used 59 vCPU-minutes."]}}